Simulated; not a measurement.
{"formula": "TbSeBr", "space_group": "Pmmn", "property": "Bader charges", "method": {"name": "r²SCAN+rVV10, with Bader's analysis of the density", "program": "our DFT code", "known_error": "In our tests on ten compounds of lanthanides with 4f in the core, our DFT code's charge on the lanthanide was 0.03 to 0.08 e higher than VASP's, and no other element's differed by more."}, "notes": ["A Bader charge is not an oxidation state: in a salt it's usually smaller, and in an alloy it also counts how the atoms share the space.", "Our own script averages the atoms' charges, and gives any maximum of the density on a bond between two like atoms of a non-metal or metalloid to those atoms.", "The remaining notes are on the crystal's structure and ground state.", "Tb is calculated as trivalent, with its 4f electrons held in the core, so their moment and levels are left out. Its PAW file is pslibrary's, regenerated with an added f projector that was set by agreement with VASP.", "The gap in r²SCAN+rVV10 is usually too narrow, but the 4f levels that are left out, above all Pr's and Tb's, can really lie inside a wide gap, and make the real one narrower still."], "values": {"mean_charges_e": {"Tb": 1.94, "Se": -1.25, "Br": -0.69}, "mean_basin_volumes_Å3": {"Tb": 16.8, "Se": 35.8, "Br": 39.3}}, "structure": {"origin_choice": 2, "cell": {"a": 4.126, "b": 5.637, "c": 7.937}, "sites": [["Tb", "2a", 0.25, 0.25, 0.1464], ["Se", "2b", 0.25, 0.75, 0.105], ["Br", "2b", 0.25, 0.75, 0.6118]], "relaxed_in": "r²SCAN+rVV10", "starting_structure": "a calculated one, made by putting other elements into a structure from the Materials Project or the Crystallography Open Database and relaxing it with the learned potential PET-OMat"}, "ground_state": {"method": "r²SCAN+rVV10", "program": "our DFT code", "energy_above_hull_meV_per_atom": 8, "magnetic_order_without_4f_moments": "none"}, "run_times": {"this_property": ["Our DFT code, r²SCAN+rVV10 single point with Bader charges (6 atoms, 210 k-points): 25 s on 4 vCPUs (Intel Xeon)."]}}